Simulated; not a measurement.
{"series": "A free film of monoclinic (P2₁/c) ZrO2 with (010) faces, 6 layers of cations thick, at its crystal's own lattice, bare", "what_changes": "the cell, in which a larger one allows more reconstructions", "about": "These values are gathered from the members' own records, and the series may have further members that aren't given here. A pair of members is compared in the methods that have both. The methods disagree on it if two put it in opposite orders, each by more than any stated margin, and it's otherwise too close to tell if one is within that margin. Signs are counted likewise. A percentage is null where the mean size is within the margin. Agreement between methods doesn't show that they're right.", "quantities": [{"quantity": "the mean surface energy of its two faces, in J/m²", "methods_and_checks": ["Single points, in VASP unless another code is named, on r²SCAN+rVV10 structures that the learned potential PET-MAD searched, at 0 K with static nuclei. One-shot HSE06 is HSE06's energy and levels on r²SCAN+rVV10's orbitals, without self-consistency. r²SCAN+rVV10's bare surface energies, as means over Wulff shapes, against 17 measured on oxides, nearly all by calorimetry on powders: 28% off on average (our mark is 25%), and 7 are too large in size; the changes between them are 79% off (mark 50%), and 37 of 49 go the right way. This missed our marks. The measurements disagree too: monoclinic ZrO2 has 3.45 J/m² by its heat of solution (Radha et al., 2009), and 1.93 by that of adsorbing water (Drazin and Castro, 2015). r²SCAN+rVV10's shifts of the outer atoms, against 18 from diffraction on TiO2, Al2O3, MgO and ZnO: 64% off on average (our mark is 40%), and 12 are too large in size; 16 of 18 have the right sign. This missed our marks. A search with twice the effort, from another seed, found a lower form, by over 0.02 J/m², in 0 of 40 bare films that keep their phase. The largest gain was 0.00 J/m², or 0% of their mean surface energy. The records give the forms so found, but a film with no such start may have missed as much."], "members": [{"member": "1×1", "r²SCAN+rVV10": 1.602, "r²SCAN": 1.388, "PBEsol": 1.331, "LDA": 1.58, "one-shot HSE06": 1.295, "HSE06": 1.296}, {"member": "1×2", "r²SCAN+rVV10": 1.602, "r²SCAN": 1.387, "PBEsol": 1.331, "LDA": 1.581, "one-shot HSE06": 1.294, "HSE06": 1.295}, {"member": "2×1", "r²SCAN+rVV10": 1.602, "r²SCAN": 1.387, "PBEsol": 1.331, "LDA": 1.581, "one-shot HSE06": 1.295, "HSE06": 1.296}], "agreement": {"margin": 0.02, "all methods": {"on_each_member's_sign": {"agree": 3, "disagree": 0}, "on_each_pair's_order": {"agree": 0, "disagree": 0, "too_close_to_tell": 3}}, "r²SCAN against r²SCAN+rVV10": {"on_each_member's_sign": {"agree": 3, "disagree": 0}, "on_each_pair's_order": {"agree": 0, "disagree": 0, "too_close_to_tell": 3}, "mean_difference": -0.215, "mean_absolute_difference_as_percent_of_the_mean_size": 13.4, "mean_absolute_difference_in_changes_between_members_as_percent_of_their_mean_size": null}, "PBEsol against r²SCAN+rVV10": {"on_each_member's_sign": {"agree": 3, "disagree": 0}, "on_each_pair's_order": {"agree": 0, "disagree": 0, "too_close_to_tell": 3}, "mean_difference": -0.271, "mean_absolute_difference_as_percent_of_the_mean_size": 16.9, "mean_absolute_difference_in_changes_between_members_as_percent_of_their_mean_size": null}, "LDA against r²SCAN+rVV10": {"on_each_member's_sign": {"agree": 3, "disagree": 0}, "on_each_pair's_order": {"agree": 0, "disagree": 0, "too_close_to_tell": 3}, "mean_difference": -0.0213, "mean_absolute_difference_as_percent_of_the_mean_size": 1.3, "mean_absolute_difference_in_changes_between_members_as_percent_of_their_mean_size": null}, "one-shot HSE06 against r²SCAN+rVV10": {"on_each_member's_sign": {"agree": 3, "disagree": 0}, "on_each_pair's_order": {"agree": 0, "disagree": 0, "too_close_to_tell": 3}, "mean_difference": -0.307, "mean_absolute_difference_as_percent_of_the_mean_size": 19.2, "mean_absolute_difference_in_changes_between_members_as_percent_of_their_mean_size": null}, "HSE06 against r²SCAN+rVV10": {"on_each_member's_sign": {"agree": 3, "disagree": 0}, "on_each_pair's_order": {"agree": 0, "disagree": 0, "too_close_to_tell": 3}, "mean_difference": -0.306, "mean_absolute_difference_as_percent_of_the_mean_size": 19.1, "mean_absolute_difference_in_changes_between_members_as_percent_of_their_mean_size": null}}}, {"quantity": "the film's energy over the compound's usual crystal, in meV per cation", "methods_and_checks": ["Single points, in VASP unless another code is named, on r²SCAN+rVV10 structures that the learned potential PET-MAD searched, at 0 K with static nuclei. One-shot HSE06 is HSE06's energy and levels on r²SCAN+rVV10's orbitals, without self-consistency. r²SCAN+rVV10's bare surface energies, as means over Wulff shapes, against 17 measured on oxides, nearly all by calorimetry on powders: 28% off on average (our mark is 25%), and 7 are too large in size; the changes between them are 79% off (mark 50%), and 37 of 49 go the right way. This missed our marks. The measurements disagree too: monoclinic ZrO2 has 3.45 J/m² by its heat of solution (Radha et al., 2009), and 1.93 by that of adsorbing water (Drazin and Castro, 2015). r²SCAN+rVV10's shifts of the outer atoms, against 18 from diffraction on TiO2, Al2O3, MgO and ZnO: 64% off on average (our mark is 40%), and 12 are too large in size; 16 of 18 have the right sign. This missed our marks. A search with twice the effort, from another seed, found a lower form, by over 0.02 J/m², in 0 of 40 bare films that keep their phase. The largest gain was 0.00 J/m², or 0% of their mean surface energy. The records give the forms so found, but a film with no such start may have missed as much."], "members": [{"member": "1×1", "r²SCAN+rVV10": 446.6, "r²SCAN": 386.9, "PBEsol": 371.0, "LDA": 440.5, "one-shot HSE06": 361.1, "HSE06": 361.4}, {"member": "1×2", "r²SCAN+rVV10": 446.5, "r²SCAN": 386.7, "PBEsol": 371.1, "LDA": 440.8, "one-shot HSE06": 360.8, "HSE06": 361.0}, {"member": "2×1", "r²SCAN+rVV10": 446.5, "r²SCAN": 386.7, "PBEsol": 371.0, "LDA": 440.7, "one-shot HSE06": 361.1, "HSE06": 361.3}], "agreement": {"margin": 3.0, "all methods": {"on_each_member's_sign": {"agree": 3, "disagree": 0}, "on_each_pair's_order": {"agree": 0, "disagree": 0, "too_close_to_tell": 3}}, "r²SCAN against r²SCAN+rVV10": {"on_each_member's_sign": {"agree": 3, "disagree": 0}, "on_each_pair's_order": {"agree": 0, "disagree": 0, "too_close_to_tell": 3}, "mean_difference": -59.8, "mean_absolute_difference_as_percent_of_the_mean_size": 13.4, "mean_absolute_difference_in_changes_between_members_as_percent_of_their_mean_size": null}, "PBEsol against r²SCAN+rVV10": {"on_each_member's_sign": {"agree": 3, "disagree": 0}, "on_each_pair's_order": {"agree": 0, "disagree": 0, "too_close_to_tell": 3}, "mean_difference": -75.5, "mean_absolute_difference_as_percent_of_the_mean_size": 16.9, "mean_absolute_difference_in_changes_between_members_as_percent_of_their_mean_size": null}, "LDA against r²SCAN+rVV10": {"on_each_member's_sign": {"agree": 3, "disagree": 0}, "on_each_pair's_order": {"agree": 0, "disagree": 0, "too_close_to_tell": 3}, "mean_difference": -5.87, "mean_absolute_difference_as_percent_of_the_mean_size": 1.3, "mean_absolute_difference_in_changes_between_members_as_percent_of_their_mean_size": null}, "one-shot HSE06 against r²SCAN+rVV10": {"on_each_member's_sign": {"agree": 3, "disagree": 0}, "on_each_pair's_order": {"agree": 0, "disagree": 0, "too_close_to_tell": 3}, "mean_difference": -85.5, "mean_absolute_difference_as_percent_of_the_mean_size": 19.2, "mean_absolute_difference_in_changes_between_members_as_percent_of_their_mean_size": null}, "HSE06 against r²SCAN+rVV10": {"on_each_member's_sign": {"agree": 3, "disagree": 0}, "on_each_pair's_order": {"agree": 0, "disagree": 0, "too_close_to_tell": 3}, "mean_difference": -85.3, "mean_absolute_difference_as_percent_of_the_mean_size": 19.1, "mean_absolute_difference_in_changes_between_members_as_percent_of_their_mean_size": null}}}, {"quantity": "the film's gap, in eV", "methods_and_checks": ["Single points, in VASP unless another code is named, on r²SCAN+rVV10 structures that the learned potential PET-MAD searched, at 0 K with static nuclei. One-shot HSE06 is HSE06's energy and levels on r²SCAN+rVV10's orbitals, without self-consistency. The crystals' ionisation energies in HSE06, one-shot or self-consistent, against 9 from photoemission on oxides and GaN: 7% off on average (our mark is 10%), and 3 are too large in size; the changes between them are 71% off (mark 50%), and 24 of 27 go the right way. This missed our marks. A search with twice the effort, from another seed, found a lower form, by over 0.02 J/m², in 0 of 40 bare films that keep their phase. The largest gain was 0.00 J/m², or 0% of their mean surface energy. The records give the forms so found, but a film with no such start may have missed as much. One-shot gaps are wider than self-consistent ones by 10% in TiO2, 32% in CeO2, and within 5% of them in our other compounds that had both."], "members": [{"member": "1×1", "r²SCAN+rVV10": 4.01, "one-shot HSE06": 5.22, "HSE06": 5.13}, {"member": "1×2", "r²SCAN+rVV10": 4.01, "one-shot HSE06": 5.22, "HSE06": 5.13}, {"member": "2×1", "r²SCAN+rVV10": 4.01, "one-shot HSE06": 5.22, "HSE06": 5.13}], "agreement": {"margin": 0.05, "all methods": {"on_each_member's_sign": {"agree": 3, "disagree": 0}, "on_each_pair's_order": {"agree": 0, "disagree": 0, "too_close_to_tell": 3}}, "one-shot HSE06 against r²SCAN+rVV10": {"on_each_member's_sign": {"agree": 3, "disagree": 0}, "on_each_pair's_order": {"agree": 0, "disagree": 0, "too_close_to_tell": 3}, "mean_difference": 1.21, "mean_absolute_difference_as_percent_of_the_mean_size": 30.2, "mean_absolute_difference_in_changes_between_members_as_percent_of_their_mean_size": null}, "HSE06 against r²SCAN+rVV10": {"on_each_member's_sign": {"agree": 3, "disagree": 0}, "on_each_pair's_order": {"agree": 0, "disagree": 0, "too_close_to_tell": 3}, "mean_difference": 1.12, "mean_absolute_difference_as_percent_of_the_mean_size": 27.9, "mean_absolute_difference_in_changes_between_members_as_percent_of_their_mean_size": null}}}, {"quantity": "the crystal's ionisation energy through the film's faces, as their mean, in eV", "methods_and_checks": ["Single points, in VASP unless another code is named, on r²SCAN+rVV10 structures that the learned potential PET-MAD searched, at 0 K with static nuclei. One-shot HSE06 is HSE06's energy and levels on r²SCAN+rVV10's orbitals, without self-consistency. The crystals' ionisation energies in HSE06, one-shot or self-consistent, against 9 from photoemission on oxides and GaN: 7% off on average (our mark is 10%), and 3 are too large in size; the changes between them are 71% off (mark 50%), and 24 of 27 go the right way. This missed our marks. A search with twice the effort, from another seed, found a lower form, by over 0.02 J/m², in 0 of 40 bare films that keep their phase. The largest gain was 0.00 J/m², or 0% of their mean surface energy. The records give the forms so found, but a film with no such start may have missed as much. One-shot gaps are wider than self-consistent ones by 10% in TiO2, 32% in CeO2, and within 5% of them in our other compounds that had both."], "members": [{"member": "1×1", "r²SCAN+rVV10": 8.08, "one-shot HSE06": 8.81, "HSE06": 8.83}, {"member": "1×2", "r²SCAN+rVV10": 8.09, "one-shot HSE06": 8.82, "HSE06": 8.82}, {"member": "2×1", "r²SCAN+rVV10": 8.08, "one-shot HSE06": 8.81, "HSE06": 8.82}], "agreement": {"margin": 0.05, "all methods": {"on_each_member's_sign": {"agree": 3, "disagree": 0}, "on_each_pair's_order": {"agree": 0, "disagree": 0, "too_close_to_tell": 3}}, "one-shot HSE06 against r²SCAN+rVV10": {"on_each_member's_sign": {"agree": 3, "disagree": 0}, "on_each_pair's_order": {"agree": 0, "disagree": 0, "too_close_to_tell": 3}, "mean_difference": 0.73, "mean_absolute_difference_as_percent_of_the_mean_size": 9.0, "mean_absolute_difference_in_changes_between_members_as_percent_of_their_mean_size": null}, "HSE06 against r²SCAN+rVV10": {"on_each_member's_sign": {"agree": 3, "disagree": 0}, "on_each_pair's_order": {"agree": 0, "disagree": 0, "too_close_to_tell": 3}, "mean_difference": 0.74, "mean_absolute_difference_as_percent_of_the_mean_size": 9.2, "mean_absolute_difference_in_changes_between_members_as_percent_of_their_mean_size": null}}}, {"quantity": "the mean surface stress, in N/m", "methods_and_checks": ["Single points, in VASP unless another code is named, on r²SCAN+rVV10 structures that the learned potential PET-MAD searched, at 0 K with static nuclei. One-shot HSE06 is HSE06's energy and levels on r²SCAN+rVV10's orbitals, without self-consistency. It hasn't been checked against measurements. A search with twice the effort, from another seed, found a lower form, by over 0.02 J/m², in 0 of 40 bare films that keep their phase. The largest gain was 0.00 J/m², or 0% of their mean surface energy. The records give the forms so found, but a film with no such start may have missed as much."], "members": [{"member": "1×1", "r²SCAN+rVV10": 2.73}, {"member": "1×2", "r²SCAN+rVV10": 2.77}, {"member": "2×1", "r²SCAN+rVV10": 2.76}]}]}